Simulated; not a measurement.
{"formula": "NaInTe2", "space_group": "I4/mcm", "property": "relaxed structure and ground state", "method": {"name": "HSEsol", "program": "dft", "in_general": "The crystal is relaxed with density functional theory in a plane-wave PAW code, using HSEsol, a hybrid of PBEsol with a quarter of exact exchange at short range, with spin. DFT starts from a learned potential's guess (PET-MAD or PET-OMat) where that lies near the starting structure, and from the starting structure too where the guess goes far. A few collinear magnetic orders are tried wherever a moment survives, and the relaxation keeps the starting symmetry unless such an order lowers it. All this is at 0 K, for perfectly ordered crystals, without zero-point energy, spin–orbit coupling, a Hubbard U or long-range dispersion forces. Here r²SCAN relaxes each crystal first and searches its magnetic orders. HSEsol then relaxes it again on a coarser k-mesh, and its energy is corrected to the usual mesh by the change that r²SCAN shows between the two. In HSE06, where we tested it, that leaves an error of about 2 meV per atom in an insulator, and up to 20 in a metal. Where both functionals give a crystal no moments and a gap of over 0.15 eV, and r²SCAN shows that the coarser mesh displaces its structure, that is corrected in the same way.", "caveats": ["Spin–orbit coupling, which is left out, may narrow this gap. In our tests on 257 tellurides, pooled over methods from PBE and r²SCAN to hybrids and G₀W₀, it took 0.2 eV off the gap in the median, and up to 0.6.", "HSEsol keeps HSE06's screening length, which HSE06's authors chose partly by its agreement with 13 solids' measured band gaps, and this crystal may have been among them."]}, "values": {"volume_Å3_per_atom": 30.27, "density_g_per_cm3": 5.39, "formation_energy_eV_per_atom": -0.7, "band_gap_eV": 1.34, "least_direct_gap_eV": 1.54, "magnetic_order": "none"}, "structure": {"cell": {"a": 8.232, "c": 7.147}, "sites": [["Na", "4a", 0, 0, 0.25], ["In", "4b", 0, 0.5, 0.25], ["Te", "8h", 0.1847, 0.6847, 0]], "relaxed_in": "HSEsol", "starting_structure": "a measured one from the Crystallography Open Database", "before_relaxation": {"space_group": "I4/mcm", "cell": {"a": 8.33, "c": 7.27}, "sites": [["Na", "4a", 0, 0, 0.25], ["In", "4b", 0, 0.5, 0.25], ["Te", "8h", 0.18, 0.68, 0]]}}, "measured": ["Measured at an unlisted temperature: a = 8.330 Å and c = 7.270 Å (Zeitschrift für Naturforschung B 27, 1308, 1972; COD 7222839). The relaxed volume is 4.0% smaller. In the measured cell, the relaxed fractional coordinates put every atom within 0.06 Å of its measured place."], "notes_on_the_results": {"notes": ["Relaxed NaInTe₂: space group I4/mcm, 8 atoms in the primitive cell, 30.27 Å³ per atom, 5.39 g/cm³", "Neighbours: Na has 8 Te at 3.50 Å. In has 4 Te at 2.80 Å [InTe₄ tetrahedron, angles 101 to 114°]. Te has 2 In at 2.80 Å (79° apart) and 4 Na at 3.50 Å. The shortest Na–Na distance is 3.57 Å and In–In 3.57 Å.", "Formation energy: −0.700 eV per atom, from bcc Na (space group Im-3m), tetragonal In (space group I4/mmm) and trigonal Te (space group P3_121).", "Magnetism: no moments.", "r²SCAN had relaxed the crystal to 31.83 Å³ per atom.", "Band gap (HSEsol): 1.34 eV, indirect, from a point near k = (0.22, 0.22, 0) to the zone-boundary point k = (1, 0, 0). The least direct gap is 1.54 eV, at the zone-boundary point k = (1, 0, 0). Spin–orbit coupling, which is left out, may narrow this gap. In our tests on 257 tellurides, pooled over methods from PBE and r²SCAN to hybrids and G₀W₀, it took 0.2 eV off the gap in the median, and up to 0.6. On this structure r²SCAN's gap is 1.03 eV, and its least direct gap is 1.20 eV. Here k is in the reciprocal axes of the conventional cell."]}, "run_times": {"this_calculation": ["r²SCAN single point, 3 runs (8 atoms): from 4 s (3×3×3 k-mesh) to 8 s (6×6×6 k-mesh) on 4 vCPUs (AMD EPYC), summing to 18 s.", "r²SCAN relaxation (8 atoms, 32 k-points, 6 steps): 9 s on 4 vCPUs (AMD EPYC).", "r²SCAN relaxation (8 atoms, 192 k-points, 4 steps): 6 s on 16 vCPUs (AMD EPYC).", "HSEsol relaxation (8 atoms, 3×3×3 k-mesh, 6 steps): 2.6 min on 16 vCPUs (AMD EPYC).", "r²SCAN single point with band energies, 2 runs (8 atoms, 45 k-points): 5 s (bands at 11 k-points) and 6 s (bands at 35 k-points) on 4 vCPUs (AMD EPYC).", "HSEsol single point with band energies (8 atoms, 4×4×4 k-mesh, bands at 4 k-points): 80 s on 16 vCPUs (AMD EPYC).", "Together these used 67 vCPU-minutes."]}}